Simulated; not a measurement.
{"formula": "Zn2FeTeO6", "space_group": "P1", "property": "altermagnetism and spin splitting", "method": {"name": "r²SCAN+U (U = 2.5 eV on Fe)", "program": "dft", "known_error": "Its classing of a given order agreed with a second analysis for all 137 antiferromagnets in our tests, so it is as sure as the calculated order and structure."}, "notes": ["The values leave out spin–orbit coupling.", "The remaining notes are on the crystal's structure and ground state.", "In our tests on oxides, the gap in r²SCAN with a U missed measured ones by 0.5 eV on average, and was about as often too wide as too narrow.", "r²SCAN+U can choose the wrong magnetic order, or give one to a crystal that really has none."], "structure": {"cell": {"a": 5.176, "b": 5.209, "c": 5.504, "alpha": 117.28, "beta": 91.23, "gamma": 119.25}, "sites": [["Zn", "1a", 0, 0, 0], ["Zn", "1a", 0.498, 0.9898, 0.4846], ["Fe", "1a", 0.2803, 0.5524, 0.8333], ["Te", "1a", 0.7881, 0.5673, 0.3566], ["O", "1a", 0.0412, 0.4496, 0.1406], ["O", "1a", 0.1621, 0.0302, 0.6164], ["O", "1a", 0.4153, 0.0996, 0.1469], ["O", "1a", 0.5868, 0.7402, 0.6212], ["O", "1a", 0.6809, 0.7222, 0.135], ["O", "1a", 0.8859, 0.451, 0.6206]], "relaxed_in": "r²SCAN+U (U = 2.5 eV on Fe)", "starting_structure": "a calculated one from the Alexandria database"}, "values": {"is_altermagnet": false, "largest_spin_moment_within_a_sphere_μB": 3.42}, "ground_state": {"method": "r²SCAN+U", "program": "dft", "energy_above_hull_meV_per_atom": 61, "magnetic_order": "antiferromagnetic"}, "notes_on_the_results": {"notes": ["In the calculated order, spins are opposed in all of the Fe–Fe pairs at 5.18 Å and in all at 5.21 Å. The real crystal's pattern can be another.", "It isn't an altermagnet, since a translation takes one spin's atoms to the other's, which makes the two spins' bands the same at every k-point. None of the orders that were searched is one."]}}